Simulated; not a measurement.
{"formula": "Cu2ZrTe3", "space_group": "P2_1/m", "property": "electric field gradients and quadrupole couplings", "method": {"name": "r²SCAN+rVV10", "program": "dft", "known_error": "In our tests on 74 crystals, 83 quadrupole couplings of various elements lay typically 10% from the measured ones, and within 25% four times in five, though small ones can be far off."}, "notes": ["The gradients are for atoms at rest. Vzz is the tensor's principal value of largest size. A coupling is the size of eQVzz/h, for the isotope's tabulated quadrupole moment Q (Stone, IAEA, INDC(NDS)-0833, 2021). A site's number counts its element's sites in the structure's order.", "Spin–orbit coupling is left out, which can move the gradients at and beside Te. In our tests it moved some heavy elements' by next to nothing, and Bi's in Bi₂Se₃ by over half.", "The remaining notes are on the crystal's structure and ground state.", "r²SCAN+rVV10 puts Cu's and Ag's filled d levels too high, so such a compound's gap is typically 0.6 to 1.1 eV too narrow, and can close."], "caution": "Some of these results are doubtful; see the notes after them.", "structure": {"cell": {"a": 7.605, "b": 3.981, "c": 10.624, "beta": 104.85}, "sites": [["Cu", "2e", 0.042, 0.25, 0.4301], ["Cu", "2e", 0.5816, 0.25, 0.0864], ["Zr", "2e", 0.2344, 0.25, 0.7052], ["Te", "2e", 0.5922, 0.25, 0.8396], ["Te", "2e", 0.7264, 0.25, 0.4976], ["Te", "2e", 0.9388, 0.25, 0.1724]], "relaxed_in": "r²SCAN+rVV10", "starting_structure": "a calculated one from the Alexandria database"}, "values": {"sites": {"Cu1": {"Vzz_1e21_V_per_m2": -0.41, "asymmetry": 0.74, "Vzz_axis": "towards a neighbouring Zr", "isotope": "63Cu", "quadrupole_coupling_size_MHz": 2.16, "highest_NQR_line_MHz": 1.18}, "Cu2": {"Vzz_1e21_V_per_m2": 2.71, "asymmetry": 0.58, "Vzz_axis": "at 72° to its shortest bond (to Te)", "isotope": "63Cu", "quadrupole_coupling_size_MHz": 14.4, "highest_NQR_line_MHz": 7.59}, "Zr": {"Vzz_1e21_V_per_m2": -1.46, "asymmetry": 0.82, "isotope": "91Zr", "quadrupole_coupling_size_MHz": 6.22, "highest_NQR_line_MHz": 1.69}, "Te1": {"Vzz_1e21_V_per_m2": -20.0, "asymmetry": 0.27}, "Te2": {"Vzz_1e21_V_per_m2": -23.7, "asymmetry": 0.82}, "Te3": {"Vzz_1e21_V_per_m2": 22.4, "asymmetry": 0.34}}}, "ground_state": {"method": "r²SCAN+rVV10", "program": "dft", "energy_above_hull_meV_per_atom": 23, "magnetic_order": "none"}, "notes_on_the_results": {"notes": ["By Löwdin's projections, Cu1's d orbitals hold 9.76 electrons, and dxy + dx²−y² − (dxz + dyz)/2 − dz² is +0.03, with z along the axis of Vzz; Cu2's d orbitals hold 9.77 electrons, and dxy + dx²−y² − (dxz + dyz)/2 − dz² is +0.03, with z along the axis of Vzz. These counts move charge from anions to cations, so they compare only between sites with like neighbours, and to about 0.03 electron. A positive imbalance makes Vzz more positive, but uneven p orbitals, which aren't counted, often outweigh it.", "At Zr, Te1, Te2 and Te3, a coarser mesh of k-points may change the gradient by up to a quarter, or by 0.04 × 10²¹ V/m² where it is small.", "Where the asymmetry is near 1, Vzz's sign and axis say little.", "The remaining notes are on the crystal's structure and ground state.", "The crystal lies 23 meV per atom above another structure of this formula, one from the Materials Project in space group C2/m."]}, "run_times": {"this_property": ["r²SCAN+rVV10 single point with electric field gradients, 2 runs (12 atoms): 29 s (300 k-points) and 37 s (630 k-points) on 16 vCPUs.", "r²SCAN+rVV10 single point (12 atoms, 300 k-points): 29 s on 16 vCPUs (AMD EPYC).", "Together these used 25 vCPU-minutes."]}}